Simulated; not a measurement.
{"formula": "Ba4YSn3O12", "space_group": "Im-3m", "property": "orbital make-up of the electronic states", "method": {"name": "r²SCAN, with Löwdin's projections of the states", "program": "our DFT code", "known_error": "In our tests on 61 crystals, our DFT code and VASP agreed within 0.05 eV on a centre and 1 point on a share nine times in ten, but another choice of orbitals often changes a share by 10 to 60% of itself, and typically moves a centre by 0.1 eV, or by 0.3 for an early metal's d and 0.7 for a metal's p."}, "notes": ["Our DFT code projects the states on free atoms' orbitals, made orthogonal by Löwdin's method, and our own script averages over energy, so counts and shares are approximate.", "A shell's centre is the mean energy of the middle 80% of its filled states, over all its element's atoms, and its marks are the means around their 10% and 90% points. Its count includes its share of the bonds, so a formally empty shell has one too.", "What a shell has below the lowest energy that is counted, as in the 2s bands of N, O and F, is left out, so its count can be short.", "Energies are from the Fermi level, and states are counted down to −12 eV, or −17 for Ba 5p and Sn 5s. A shell may have gaps between its marks, so its centre is a mean and needn't be a level. Weight in a distant band can pull a mark far out, and the centre too.", "Densities of states are of both spins, and are converged to about 5%, except beside narrow peaks and in dips. Those at the Fermi level are averaged over about 0.1 eV, so beside a steep edge they take in its tail.", "The rest of the states lies in shells that aren't named, such as most elements' outer s, or in no orbital, as between the atoms. Most metals' empty p shells aren't projected on, so their neighbours' counts and shares take in part of that weight.", "The empty d shell of Ba is projected on for the shares, and not for the counts.", "The d shells of Ba and Y are wide enough to take in part of the neighbours' states, so their weight in the filled states and at the Fermi level can be too high.", "These states are calculated without spin–orbit coupling, which would split Ba 5p and Sn 5p.", "The remaining notes are on the crystal's structure and ground state.", "Without a U, r²SCAN can turn an insulating oxide or halide with moments into a metal.", "r²SCAN can give a metal moments that are too large, or that the real one lacks, and can choose the wrong order."], "caution": "The crystal's structure or ground state is in some doubt; see the notes after the results.", "structure": {"cell": {"a": 8.41}, "sites": [["Ba", "8c", 0.25, 0.25, 0.25], ["Y", "2a", 0, 0, 0], ["Sn", "6b", 0, 0.5, 0.5], ["O", "12d", 0.25, 0, 0.5], ["O", "12e", 0.262, 0, 0]], "relaxed_in": "r²SCAN", "starting_structure": "a calculated one from the Alexandria database"}, "values": {"filled_shells": {"Ba 5p": {"electrons_per_atom": 5.9, "centre_eV": -10.44, "lower_mark_eV": -10.6, "upper_mark_eV": -9.8}, "Y 4d": {"electrons_per_atom": 1.4, "centre_eV": -2.26, "lower_mark_eV": -6.1, "upper_mark_eV": -1.0}, "Sn 5s": {"electrons_per_atom": 0.6, "centre_eV": -6.11, "lower_mark_eV": -9.2, "upper_mark_eV": -4.1}, "Sn 5p": {"electrons_per_atom": 0.9, "centre_eV": -3.41, "lower_mark_eV": -5.9, "upper_mark_eV": -1.7}, "O 2p": {"electrons_per_atom": 5.1, "centre_eV": -1.49, "lower_mark_eV": -4.1, "upper_mark_eV": -0.4}}, "states_at_the_fermi_level_per_eV_per_atom": 0.37, "mean_states_per_eV_per_atom_in_ranges_from_the_fermi_level": {"−1.5 to 0 eV": 1.26, "−0.3 to 0 eV": 0.76, "0 to 0.3 eV": 0.17, "0 to 1.5 eV": 0.033}, "shares_at_the_fermi_level_percent": {"O 2p": 97, "Ba 5d": 2, "the rest": 1}, "states_at_the_fermi_level_per_eV_per_atom_of_its_element": {"Ba 5d": 0.031, "Y 4d": 0.007, "Sn 5s": 0.0, "Sn 5p": 0.005, "O 2p": 0.6}}, "ground_state": {"method": "r²SCAN", "program": "our DFT code", "energy_above_hull_meV_per_atom": 22, "magnetic_order": "ferromagnetic", "kind_of_order_is_decided_in_this_method": false}, "notes_on_the_results": {"notes": ["Within 1.5 eV of the Fermi level the density of states, per eV and atom and averaged over about 0.1 eV, is highest (1.67) at the lower end of that range. Within 1.5 eV of the Fermi level it is lowest (0.000) at the upper end of that range.", "The remaining notes are on the crystal's structure and ground state.", "The magnetic order is undecided, since the lowest states are too close to rank with confidence.", "The ground state's Fermi level lies about 0.2 eV below a gap of about 3.5 eV, with 1 hole between them for every 20 atoms. A functional without exact exchange, or a high symmetry, can spread out a carrier that the real crystal traps."]}, "run_times": {"this_property": ["Our DFT code, r²SCAN single point with density of states, 2 runs (20 atoms, 6×6×6 k-mesh, 11×11×11 k-mesh for the density of states, spin-polarised): 39 to 47 s each on 16 vCPUs (AMD EPYC).", "Of these, the runs added for the analysis of the shells (methods run: r²SCAN) used 10 vCPU-minutes.", "Of these, the runs added for the analysis of the Fermi level (methods run: r²SCAN) used 13 vCPU-minutes.", "A calculation may also rest on runs that weren't added for it."]}}